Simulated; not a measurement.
{"formula": "BaAl(BO3)F2", "space_group": "P-62c", "property": "spin–orbit splittings at the band edges", "method": {"name": "r²SCAN with spin–orbit coupling", "program": "dft", "known_error": "In our tests on 11 semiconductors with no atom heavier than tellurium, r²SCAN's split-off energies were typically 5% under the measured ones (in Carrier and Wei, arXiv:cond-mat/0403409), while its gaps are usually too narrow, and its spin splittings have had only one test against measurement (Sakano et al., arXiv:1205.3005)."}, "notes": ["The bands, and so the gap, were made self-consistent with spin–orbit coupling, with no atom moved.", "The remaining notes are on the crystal's structure and ground state.", "The gap in r²SCAN is typically 20 to 30% too narrow, by our tests."], "values": {"r²SCAN_gap_without_the_coupling_eV": 7.2, "r²SCAN_gap_with_the_coupling_eV": 7.2, "valence_top_at": "H", "conduction_bottom_at": "Γ", "valence_spin_splitting_meV": 6, "conduction_spin_splitting_meV": 0, "conduction_spin_splitting_coefficient_α_eV_Å": "under 0.05"}, "measured": ["Measured: optical gap 7.52 eV (UV absorption edge)."], "structure": {"cell": {"a": 4.887, "c": 9.372}, "sites": [["Ba", "2a", 0, 0, 0], ["Al", "2c", "1/3", "2/3", 0.25], ["B", "2d", "2/3", "1/3", 0.25], ["O", "6h", 0.3829, 0.0555, 0.25], ["F", "4f", "1/3", "2/3", 0.0538]], "relaxed_in": "r²SCAN", "starting_structure": "a measured one from the Crystallography Open Database"}, "ground_state": {"method": "r²SCAN", "program": "dft", "energy_above_hull_meV_per_atom": 0, "magnetic_order": "none"}, "notes_on_the_results": {"notes": ["Without the coupling, neither edge is a threefold level that lies clear of the other bands, so no split-off energy is given.", "Spins at the valence edge: the band's two branches lie 6.1 meV apart. The edge is a valley away from the k-points at which time reversal makes them meet, so it has no Rashba coefficient.", "Spins at the conduction edge: the band's two branches lie within 1 meV of each other. Near Γ they have no splitting that is linear in k, or one with a coefficient under 0.05 eV Å.", "The remaining notes are on the crystal's structure and ground state.", "The crystal's relaxation began in space group P-6 with 16 atoms in the primitive cell, and ended within 0.03 Å of the higher symmetry of space group P-62c."]}, "run_times": {"this_property": ["r²SCAN+SOC single point with band energies (16 atoms, 75 k-points, with a search for the band edges): 2.5 min on 16 vCPUs (Intel Xeon)."]}}